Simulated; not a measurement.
{"formula": "Nb6FeRu5", "space_group": "C2/m", "property": "plasma frequency and Fermi velocity", "method": {"name": "r²SCAN", "program": "The DFT code and BoltzTraP2 26.3.1", "known_error": "In our tests on 28 metals, its plasma frequencies missed the measured ones by 13% in the median and were mostly too high, most of all in the magnets Fe and FeSn, at 1.7 and 2.6 times the measured."}, "notes": ["BoltzTraP2 interpolated the bands from 9471 irreducible k-points. The sums over the Fermi surface are at 300 K, without spin–orbit coupling. The plasma frequency is Drude's, unscreened. All electrons are taken to have one mean free path λ, which isn't calculated. Correlations that make electrons heavier are left out.", "These are the figures of the magnetic order that is given, and can change much with that order.", "The remaining notes are on the crystal's structure and ground state.", "The crystal's structure is within 0.1 Å of space group Immm.", "r²SCAN puts the magnetic metals Cr, Fe and Co too low in energy beside many of their compounds, so one that has been made can seem unstable, most of all where that element is among its competing phases.", "r²SCAN can give a metal moments that are too large, or that the real one lacks, and can choose the wrong order."], "caution": "The crystal's structure or ground state is in some doubt; see the notes after the results.", "values": {"plasma_frequency_eV": 3.02, "rms_fermi_velocity_1e5_m_per_s": 2.37, "resistivity_times_mean_free_path_1e-16_ohm_m2": 14.6, "lowest_plasma_frequency_eV": 2.41, "highest_plasma_frequency_eV": 3.34, "resistivity_times_mean_free_path_along_best_axis_1e-16_ohm_m2": 12.5, "resistivity_times_mean_free_path_along_worst_axis_1e-16_ohm_m2": 21.5}, "structure": {"cell": {"a": 14.159, "b": 6.275, "c": 4.429, "beta": 107.91}, "sites": [["Nb", "4g", 0, 0.2377, 0], ["Nb", "8j", 0.1611, 0.2439, 0.6627], ["Fe", "2c", 0, 0, 0.5], ["Ru", "2d", 0, 0.5, 0.5], ["Ru", "4i", 0.1773, 0, 0.1809], ["Ru", "4i", 0.3337, 0, 0.8332]], "relaxed_in": "r²SCAN", "starting_structure": "a calculated one from the Alexandria database"}, "ground_state": {"method": "r²SCAN", "program": "dft", "energy_above_hull_meV_per_atom": 65, "magnetic_order": "antiferromagnetic", "kind_of_order_is_decided_in_this_method": false}, "notes_on_the_results": {"notes": ["The plasma frequency is 3.34 eV along c, 3.21 along b and 2.41 normal to the bc plane, with a root mean square of 3.02. On their own k-mesh, these sums have 0.97 states per eV and atom at the Fermi level.", "The resistivity times λ is 12.5 × 10⁻¹⁶ Ω m² along c, 12.6 along b and 21.5 normal to the bc plane, with a harmonic mean of 14.6.", "The remaining notes are on the crystal's structure and ground state.", "The magnetic order is undecided, since the lowest states are too close to rank with confidence."]}, "run_times": {"this_property": ["r²SCAN single point with band energies, 68 runs (24 atoms, 240 k-points, spin-polarised): from 99 s (bands at 260 k-points) to 6.9 min (bands at 270 k-points) on 16 vCPUs, summing to 3.9 h.", "BoltzTraP2, band interpolation and Boltzmann transport, 4 runs (24 atoms): from 5 s (36 bands, 72 irreducible k-points) to 12 s (36 bands, 1,171 irreducible k-points) on 4 vCPUs (AMD EPYC), summing to 29 s.", "BoltzTraP2, band interpolation and Boltzmann transport, 2 runs (24 atoms, 38 bands): 41 s (3,644 irreducible k-points) and 5.9 min (9,471 irreducible k-points) on 32 vCPUs (AMD EPYC).", "Together these used 65 vCPU-hours."]}}